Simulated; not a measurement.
{"formula": "Tl2Ca2O5", "space_group": "Cmc2_1", "property": "orbital make-up of the electronic states", "method": {"name": "r²SCAN, with Löwdin's projections of the states", "program": "our DFT code", "known_error": "In our tests on 61 crystals, our DFT code and VASP agreed within 0.05 eV on a centre and 1 point on a share nine times in ten, but another choice of orbitals often changes a share by 10 to 60% of itself, and typically moves a centre by 0.1 eV, or by 0.3 for an early metal's d and 0.7 for a metal's p."}, "notes": ["Our DFT code projects the states on free atoms' orbitals, made orthogonal by Löwdin's method, and our own script averages over energy, so counts and shares are approximate.", "A shell's centre is the mean energy of the middle 80% of its filled states, over all its element's atoms, and its marks are the means around their 10% and 90% points. Its count includes its share of the bonds, so a formally empty shell has one too.", "What a shell has below the lowest energy that is counted, as in the 2s bands of N, O and F, is left out, so its count can be short.", "Energies are from the valence-band top, and states are counted down to −12 eV, or −17 for Tl 6s. A shell may have gaps between its marks, so its centre is a mean and needn't be a level. Weight in a distant band can pull a mark far out, and the centre too.", "The shares of the highest filled and the lowest empty state are means over any states that are degenerate with them. Those within 0.3 eV can differ, since a flatter band nearby can outweigh that state.", "The rest of the states lies in shells that aren't named, such as most elements' outer s, or in no orbital, as between the atoms. At the lowest empty state it is so large that the named shells are a poor description. Most metals' empty p shells aren't projected on, so their neighbours' counts and shares take in part of that weight.", "The empty d shell of Ca is projected on for the shares, and not for the counts.", "The d shell of Ca is wide enough to take in part of the neighbours' states, so its weight in the filled states can be too high.", "These states are calculated without spin–orbit coupling, which would split Tl 6p.", "The remaining notes are on the crystal's structure and ground state.", "The gap in r²SCAN is typically 20 to 30% too narrow, by our tests."], "structure": {"cell": {"a": 3.365, "b": 11.243, "c": 13.436}, "sites": [["Tl", "4a", 0, 0.0117, 0], ["Tl", "4a", 0, 0.2613, 0.3827], ["Ca", "4a", 0, 0.284, 0.1085], ["Ca", "4a", 0, 0.4701, 0.757], ["O", "4a", 0, 0.0709, 0.6417], ["O", "4a", 0, 0.0905, 0.8539], ["O", "4a", 0, 0.171, 0.2466], ["O", "4a", 0, 0.338, 0.5341], ["O", "4a", 0, 0.3753, 0.9414]], "relaxed_in": "r²SCAN", "starting_structure": "a calculated one from the Materials Project"}, "values": {"filled_shells": {"Tl 6s": {"electrons_per_atom": 0.9, "centre_eV": -5.17, "lower_mark_eV": -6.4, "upper_mark_eV": -3.8}, "Tl 6p": {"electrons_per_atom": 0.8, "centre_eV": -2.79, "lower_mark_eV": -5.2, "upper_mark_eV": -1.4}, "O 2p": {"electrons_per_atom": 5.1, "centre_eV": -1.71, "lower_mark_eV": -4.2, "upper_mark_eV": -0.5}}, "shares_within_0.3_eV_of_the_valence_band_top_percent": {"O 2p": 89, "Ca 3d": 2, "Tl 6p": 1, "Tl 6s": 1, "the rest": 8}, "shares_within_0.3_eV_of_the_conduction_band_bottom_percent": {"O 2p": 39, "Tl 6s": 23, "Ca 3d": 1, "Tl 6p": 1, "the rest": 36}, "shares_of_the_highest_filled_state_percent": {"O 2p": 90, "Ca 3d": 1, "Tl 6s": 1, "the rest": 8}, "shares_of_the_lowest_empty_state_percent": {"O 2p": 36, "Tl 6s": 22, "Ca 3d": 1, "the rest": 41}}, "ground_state": {"method": "r²SCAN", "program": "our DFT code", "energy_above_hull_meV_per_atom": 0, "magnetic_order": "none"}, "run_times": {"this_property": ["Our DFT code, r²SCAN single point with density of states, 2 runs (18 atoms, 192 k-points, 1,445-point k-mesh for the density of states): 1.9 to 2.9 min each on 16 vCPUs (Intel Xeon).", "Of these, the runs added for the analysis of the shells (methods run: r²SCAN) used 46 vCPU-minutes.", "Of these, the runs added for the analysis of the band edges (methods run: r²SCAN) used 31 vCPU-minutes.", "A calculation may also rest on runs that weren't added for it."]}}